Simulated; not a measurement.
{"formula": "Cs2Ce2Se3S", "space_group": "P3m1", "property": "Bader charges", "method": {"name": "r²SCAN+rVV10, with Bader's analysis of the density", "program": "our DFT code", "known_error": "In our tests on over 100 crystals, our DFT code's and VASP's mean charges of an element differed by 0.01 e in the median, and by about 0.3 e at most, in perchlorates, where our DFT code's match a calculation with all the electrons."}, "notes": ["A Bader charge is not an oxidation state: in a salt it's usually smaller, and in an alloy it also counts how the atoms share the space.", "Our own script averages the atoms' charges, and gives any maximum of the density on a bond between two like atoms of a non-metal or metalloid to those atoms.", "The remaining notes are on the crystal's structure and ground state.", "r²SCAN leaves the 4f electron of trivalent Ce at the Fermi level, which can make an insulator a metal. A partly filled 4f shell has several states in r²SCAN, and a calculation can end in one that is up to 0.1 eV per atom above the lowest.", "r²SCAN+rVV10 can choose the wrong magnetic order, or give one to a crystal that really has none."], "caution": "Some of these results are doubtful; see the notes after them.", "structure": {"cell": {"a": 4.364, "c": 16.467}, "sites": [["Cs", "1a", 0, 0, 0], ["Cs", "1b", "1/3", "2/3", 0.4925], ["Ce", "1c", "2/3", "1/3", 0.2387], ["Ce", "1c", "2/3", "1/3", 0.7465], ["Se", "1a", 0, 0, 0.3373], ["Se", "1a", 0, 0, 0.6488], ["Se", "1b", "1/3", "2/3", 0.8446], ["S", "1b", "1/3", "2/3", 0.1511]], "relaxed_in": "r²SCAN+rVV10", "starting_structure": "a calculated one from the Open Quantum Materials Database"}, "values": {"mean_charges_e": null}, "ground_state": {"method": "r²SCAN+rVV10", "program": "our DFT code", "energy_above_hull_meV_per_atom": 2, "magnetic_order": "antiferromagnetic", "kind_of_order_is_decided_in_this_method": false}, "notes_on_the_results": {"notes": ["A run for this analysis departs from the ground state's: the energy differs by over 25 meV per atom and a moment differs by 2.01 μB. So one of the two isn't converged, or they are in different states. For that reason its figures, which follow, don't count as the crystal's values.", "Bader charges, in e, as each element's mean: Cs +0.77, Ce +1.84, Se −1.29 and S −1.35.", "The atoms' regions have mean volumes, in Å³, of: Cs 38.4, Ce 21.5, Se 38.9 and S 35.0.", "The remaining notes are on the crystal's structure and ground state.", "The magnetic order is undecided, since the lowest states are too close to rank with confidence.", "Beside the open 4f shell of trivalent Ce, the gap in r²SCAN+rVV10 usually opens at the 4f levels, and one of this size was typically a third of HSE06's in our tests."]}, "run_times": {"this_property": ["Our DFT code, r²SCAN+rVV10 single point with Bader charges (16 atoms, 80 k-points, spin-polarised): 6.7 min on 16 vCPUs (AMD EPYC)."]}}